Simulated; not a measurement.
{"formula": "Sr2MgS3", "space_group": "Pnma", "property": "band gap under pressure", "method": {"name": "r²SCAN, from cells of slightly less and more volume with the shape and atoms relaxed, at 0 K", "program": "dft", "known_error": "In our tests of r²SCAN on nine mostly stiff crystals without moments, the gap's dE/d ln V was on average 1.0 eV from the measured one and its dE/dP 7 meV per GPa, though a soft crystal's error per GPa can be many times that."}, "notes": ["The remaining notes are on the crystal's structure and ground state.", "The gap in r²SCAN is typically 20 to 30% too narrow, by our tests."], "structure": {"cell": {"a": 8.663, "b": 4.122, "c": 16.564}, "sites": [["Sr", "4c", 0.0934, 0.25, 0.2178], ["Sr", "4c", 0.2161, 0.25, 0.9516], ["Mg", "4c", 0.1081, 0.25, 0.6247], ["S", "4c", 0.0357, 0.25, 0.4031], ["S", "4c", 0.1648, 0.25, 0.7695], ["S", "4c", 0.3679, 0.25, 0.5723]], "relaxed_in": "r²SCAN", "starting_structure": "a calculated one from the Open Quantum Materials Database"}, "values": {"gap_slope_with_pressure_meV_per_GPa": -37.2, "gap_slope_with_log_volume_eV": 1.84, "least_direct_gap_slope_with_log_volume_eV": 1.84, "hydrostatic_bulk_modulus_GPa": 49.5}, "ground_state": {"method": "r²SCAN", "program": "dft", "energy_above_hull_meV_per_atom": 58, "band_gap_eV": 3.0, "magnetic_order": "none"}, "notes_on_the_results": {"notes": ["With 2% less and more volume (steps of 0.02 in ln V), and the shape and atoms relaxed, the pressure changes by +1.03 and −0.95 GPa, which is a bulk modulus of 49.5 GPa. Each 1% of volume changes a by 0.38%, b by 0.22% and c by 0.40%.", "The r²SCAN gap changes by −37 meV when squeezed and by +36 meV when stretched, so dE/d ln V is 1.84 eV and dE/dP is −37.2 meV per GPa.", "The gap stays direct, so the least direct gap has nearly the same slope."]}, "run_times": {"this_property": ["r²SCAN relaxation in a fixed cell, 6 runs (24 atoms, 80 k-points): from 18 s (3 steps) to 30 s (5 steps) on 16 vCPUs (AMD EPYC), summing to 2.4 min.", "r²SCAN single point with band energies, 3 runs (24 atoms, 16 k-points, bands at 44 k-points): 12 to 18 s each on 16 vCPUs (AMD EPYC), summing to 43 s.", "Together these used 50 vCPU-minutes."]}}